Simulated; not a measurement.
{"formula": "CsErTa6Cl18", "space_group": "P-31c", "property": "band gap", "method": {"name": "HSE06, without phonons or spin–orbit coupling, but for the values that name the coupling", "program": "our DFT code", "known_error": "We have no test on such crystals, and in our tests on other compounds of early transition metals HSE06 was usually wider than the measured gap, mostly an edge of absorption, by 0.4 to 1.0 eV."}, "notes": ["Real 4f levels can lie within the gap, and absorb light below it.", "The remaining notes are on the crystal's structure and ground state.", "Er is calculated as trivalent, with its 4f electrons held in the core, so their moment and levels are left out. Its PAW file is pslibrary's, regenerated with an added f projector that was set by agreement with VASP.", "The ground state's values with spin–orbit coupling are our DFT code's without it, plus the changes that VASP finds in r²SCAN, since our DFT code can't add it with our PAW files that hold 4f electrons in the core."], "caution": "The crystal's structure or ground state is in some doubt; see the notes after the results.", "structure": {"cell": {"a": 9.167, "c": 17.123}, "sites": [["Cs", "2c", "1/3", "2/3", 0.25], ["Er", "2d", "2/3", "1/3", 0.25], ["Ta", "12i", 0.0395, 0.1967, 0.568], ["Cl", "12i", 0.0463, 0.237, 0.3376], ["Cl", "12i", 0.0853, 0.4504, 0.6614], ["Cl", "12i", 0.1438, 0.4241, 0.0012]], "relaxed_in": "r²SCAN+rVV10", "starting_structure": "a calculated one from the Materials Project"}, "values": {"band_gap_eV": 1.8, "gap_type": "direct", "valence_top_at": "Γ", "conduction_bottom_at": "Γ", "least_direct_gap_eV": 1.8, "band_gap_with_spin_orbit_eV": 1.68, "least_direct_gap_with_spin_orbit_eV": 1.68}, "ground_state": {"method": "r²SCAN+rVV10", "program": "our DFT code", "energy_above_hull_meV_per_atom": 0, "band_gap_eV": 1.39, "band_gap_with_spin_orbit_eV": 1.27, "magnetic_order_without_4f_moments": "none"}, "notes_on_the_results": {"notes": ["The gap with spin–orbit coupling is HSE06's, less the 0.12 eV that the coupling takes from the gap in VASP's r²SCAN on this structure. That is only an estimate, and may be too wide, since VASP's band edges weren't searched for. The least direct gap with it is estimated in the same way. The coupling can't be added in our DFT code, since our PAW files with 4f electrons in the core are only scalar-relativistic.", "The remaining notes are on the crystal's structure and ground state.", "The ground state's band edges weren't searched for again with spin–orbit coupling, so its gap with that may be too wide."]}, "run_times": {"this_property": ["Our DFT code, HSE06 single point with band energies (52 atoms, 4 k-points, bands at 2 k-points): 4.4 min on 32 vCPUs (Intel Xeon)."]}}